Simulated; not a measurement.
{"formula": "BaMg4Zn9", "space_group": "I4/mcm", "property": "electric field gradients and quadrupole couplings", "method": {"name": "r²SCAN", "program": "dft", "known_error": "In our tests on 74 crystals, 83 quadrupole couplings of various elements lay typically 10% from the measured ones, and within 25% four times in five, though small ones can be far off."}, "notes": ["The gradients are for atoms at rest. Vzz is the tensor's principal value of largest size. A coupling is the size of eQVzz/h, for the isotope's tabulated quadrupole moment Q (Stone, IAEA, INDC(NDS)-0833, 2021). A site's number counts its element's sites in the structure's order."], "caution": "Some of these results are doubtful; see the notes after them.", "values": {"sites": {"Ba": {"Vzz_1e21_V_per_m2": -1.83, "asymmetry": 0.0, "isotope": "137Ba", "quadrupole_coupling_size_MHz": 10.5, "highest_NQR_line_MHz": 5.24}, "Mg": {"Vzz_1e21_V_per_m2": -0.73, "asymmetry": 0.2, "isotope": "25Mg", "quadrupole_coupling_size_MHz": 3.49, "highest_NQR_line_MHz": 1.04}, "Zn1": {"Vzz_1e21_V_per_m2": -4.64, "asymmetry": 0.65, "Vzz_axis": "along c", "isotope": "67Zn", "quadrupole_coupling_size_MHz": 13.7, "highest_NQR_line_MHz": 3.84}, "Zn2": {"Vzz_1e21_V_per_m2": 2.2, "asymmetry": 0.86, "Vzz_axis": "at right angles to c", "isotope": "67Zn", "quadrupole_coupling_size_MHz": 6.48, "highest_NQR_line_MHz": 1.75}, "Zn3": {"Vzz_1e21_V_per_m2": -1.39, "asymmetry": 0.12, "Vzz_axis": "along its bonds to Mg and Zn", "isotope": "67Zn", "quadrupole_coupling_size_MHz": 4.09, "highest_NQR_line_MHz": 1.22}}}, "structure": {"cell": {"a": 9.047, "c": 12.546}, "sites": [["Ba", "4a", 0, 0, 0.25], ["Mg", "16l", 0.188, 0.688, 0.126], ["Zn", "4d", 0, 0.5, 0], ["Zn", "16k", 0.0496, 0.2019, 0], ["Zn", "16l", 0.1062, 0.6062, 0.328]], "relaxed_in": "r²SCAN", "starting_structure": "a guess, made by putting other elements into another crystal's structure, and relaxing or resizing it with learned potentials"}, "ground_state": {"method": "r²SCAN", "program": "dft", "energy_above_hull_meV_per_atom": 0, "magnetic_order": "none"}, "notes_on_the_results": {"notes": ["At Ba and Mg, a coarser mesh of k-points may change the gradient by up to a quarter, or by 0.04 × 10²¹ V/m² where it is small.", "Where the asymmetry is near 1, Vzz's sign and axis say little."]}, "run_times": {"this_property": ["r²SCAN single point with electric field gradients, 2 runs (28 atoms): 10 s (192 k-points) and 13 s (5×5×5 k-mesh) on 16 vCPUs (AMD EPYC)."]}}